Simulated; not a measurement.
{"formula": "LaNi2SnSb", "space_group": "P4/nmm", "property": "optical response and colour of a metal", "method": {"name": "r²SCAN", "program": "dft", "known_error": "In our tests on 21 metals, its reflectance near 633 nm missed the measured one by 4 percentage points in the median, but by 19 to 28 in copper, TiN and AuAl₂, and in an earlier test by 38 in VN."}, "notes": ["The spectrum is that of independent particles, without local fields or spin–orbit coupling. The free electrons' damping isn't calculated, but taken as 0.1 eV. The transitions between bands are smeared by 0.1 eV, and their lifetimes, which would smooth peaks and dips, are left out.", "A reflectance is a flat surface's at normal incidence, and the colour is that of its mirror reflection in daylight. They and ε are means over polarisations. The film is free-standing and has that mean ε, and the sunlight is AM1.5G. The sphere is far smaller than the wavelength, and a value for a range is a mean over photon energy. The dip is the lowest clear local minimum from 390 to 750 nm, and its place is only rough.", "r²SCAN misplaces the f levels of La, so the transitions from or to them are unreliable.", "The lowest plasmon is taken as the first energy at which ε₁ rises through zero with an ε₂ under 2, or under 5 if that zero is sharp. The strongest peak of energy loss can lie far higher. Over 8 eV ε₁ often grazes zero, so the plasmon can be many eV wide, and another zero could have counted. Its energy hasn't been tested against measurement."], "caution": "The crystal's structure or ground state is in some doubt; see the notes after the results.", "structure": {"origin_choice": 2, "cell": {"a": 4.531, "c": 9.943}, "sites": [["La", "2c", 0.25, 0.25, 0.2402], ["Ni", "2a", 0.75, 0.25, 0], ["Ni", "2c", 0.25, 0.25, 0.6171], ["Sn", "2c", 0.25, 0.25, 0.8762], ["Sb", "2b", 0.75, 0.25, 0.5]], "relaxed_in": "r²SCAN", "starting_structure": "a calculated one from the Open Quantum Materials Database"}, "values": {"unscreened_plasma_energy_of_free_electrons_eV": 3.84, "least_unscreened_plasma_energy_over_polarisations_eV": 2.74, "polarisation_of_plasmon_and_onset": "across c", "lowest_plasmon_eV": 14.41, "interband_onset_eV": null, "reflectance_percent": {"450 nm": 38, "550 nm": 47, "633 nm": 50, "650 nm": 50}, "permittivity_at_633_nm": {"ε1": -0.62, "ε2": 15}, "dip_in_reflectance": {"wavelength_nm": 420, "reflectance_percent": 38}, "interband_ε2": {"0.5 eV": 49, "0.75 eV": 35, "1 eV": 26, "1.25 eV": 20, "1.5 eV": 19, "2 eV": 15, "3 eV": 11, "5 eV": 7.3}, "plasmonic_quality_−ε1/ε2_at_633_nm": 0.04, "colour_CIELAB": {"L*": 74, "a*": 0, "b*": 9, "C*": 9}, "sunlight_absorbed_by_an_opaque_piece_percent": 46, "daylight_through_a_10_nm_film_percent": 33, "width_of_hyperbolic_range_eV": 0.0, "absorption_of_a_small_sphere_in_water_um2_per_um3": {"400 to 700 nm": 18, "700 to 1350 nm": 7.3}, "mean_interband_ε2_from_800_to_2500_nm": 28}, "ground_state": {"method": "r²SCAN", "program": "dft", "energy_above_hull_meV_per_atom": 109, "magnetic_order": "none"}, "notes_on_the_results": {"notes": ["The free electrons' plasma energy is 3.84 eV (4.3 across c and 2.7 along c). The plasmon is given for light polarised across c, where the crystal conducts best. That polarisation's ε₁ first rises through zero at 2.55 eV, but with an ε₂ of 11 that is too damped to count as a plasmon. The lowest zero that is sharp, or has little loss, is the plasmon at 14.41 eV.", "Up to 8 eV, the mean ε₂ of the transitions between bands has a local peak of 14 at 3.9 eV. For light polarised across c, the ε₂ of the transitions between bands is already over 1 at 0.3 eV, the lowest energy that is looked at, so no onset is given. A clear window, in which it stays under 1 just above the plasmon, is looked for only where the plasmon lies under 5 eV.", "At 633 nm, by axis, ε is −3.1 + 17i across c and 4.4 + 12i along c. Depending on the polarisation, it reflects 55% across c and 40% along c, a contrast of 15 points.", "The absorption of a small sphere of it in water has no strong, clear peak between 0.5 and 5 eV, but rises to 68 μm² per μm³ by 5 eV. The sphere's plasmon needs ε₁ near −3.5 and a small ε₂.", "From 1.60 eV to 2.55 eV, ε₁ is negative for one polarisation and positive for another, and that is the widest of several such stretches. But to count as hyperbolic it has to be larger in size than ε₂ in both, and no such range is 0.05 eV wide. Within that stretch it comes nearest at 2.12 eV, where ε is −2.9 + 14i across c and 4.3 + 13i along c.", "The remaining notes are on the crystal's structure and ground state.", "Another structure of this formula, one from OQMD in space group P4/nmm too but with its atoms arranged differently, lies 101 meV per atom below the crystal."]}, "run_times": {"this_property": ["r²SCAN single point with independent-particle optics (10 atoms, 294 k-points, 147-point k-mesh for the optics, 181 bands, k·p interpolation between the k-points): 59 s on 4 vCPUs (AMD EPYC)."]}}